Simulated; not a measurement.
{"formula": "NbNiIn", "space_group": "I4mm", "property": "orbital make-up of the electronic states", "method": {"name": "r²SCAN, with Löwdin's projections of the states", "program": "our DFT code", "known_error": "In our tests on 61 crystals, our DFT code and VASP agreed within 0.05 eV on a centre and 1 point on a share nine times in ten, but another choice of orbitals often changes a share by 10 to 60% of itself, and typically moves a centre by 0.1 eV, or by 0.3 for an early metal's d and 0.7 for a metal's p."}, "notes": ["Our DFT code projects the states on free atoms' orbitals, made orthogonal by Löwdin's method, and our own script averages over energy, so counts and shares are approximate.", "A shell's centre is the mean energy of the middle 80% of its filled states, over all its element's atoms, and its marks are the means around their 10% and 90% points. Its count includes its share of the bonds, so a formally empty shell has one too.", "Energies are from the Fermi level, and states are counted down to −12 eV, or −17 for Nb 4d, In 5s and In 5p. A shell may have gaps between its marks, so its centre is a mean and needn't be a level. Weight in a distant band can pull a mark far out, and the centre too.", "Densities of states are of both spins, and are converged to about 5%, except beside narrow peaks and in dips. Those at the Fermi level are averaged over about 0.1 eV, so beside a steep edge they take in its tail.", "The rest of the states lies in shells that aren't named, such as most elements' outer s, or in no orbital, as between the atoms. Most metals' empty p shells aren't projected on, so their neighbours' counts and shares take in part of that weight.", "These states are calculated without spin–orbit coupling, which would split In 5p."], "values": {"filled_shells": {"Nb 4d": {"electrons_per_atom": 4.3, "centre_eV": -2.09, "lower_mark_eV": -4.3, "upper_mark_eV": -0.2}, "Ni 3d": {"electrons_per_atom": 8.8, "centre_eV": -1.98, "lower_mark_eV": -3.2, "upper_mark_eV": -0.7}, "In 5s": {"electrons_per_atom": 1.0, "centre_eV": -6.52, "lower_mark_eV": -9.4, "upper_mark_eV": -2.8}, "In 5p": {"electrons_per_atom": 2.3, "centre_eV": -3.59, "lower_mark_eV": -7.6, "upper_mark_eV": -0.9}}, "states_at_the_fermi_level_per_eV_per_atom": 0.8, "mean_states_per_eV_per_atom_in_ranges_from_the_fermi_level": {"−1.5 to 0 eV": 1.01, "−0.3 to 0 eV": 1.25, "0 to 0.3 eV": 0.55, "0 to 1.5 eV": 0.43}, "shares_at_the_fermi_level_percent": {"Nb 4d": 52, "Ni 3d": 33, "In 5p": 8, "In 5s": 1, "the rest": 6}, "states_at_the_fermi_level_per_eV_per_atom_of_its_element": {"Nb 4d": 1.23, "Ni 3d": 0.79, "In 5s": 0.035, "In 5p": 0.18}}, "structure": {"cell": {"a": 2.97, "c": 11.041}, "sites": [["Nb", "2a", 0, 0, 0], ["Ni", "2a", 0, 0, 0.3564], ["In", "2a", 0, 0, 0.7003]], "relaxed_in": "r²SCAN", "starting_structure": "a calculated one from the Materials Project"}, "ground_state": {"method": "r²SCAN", "program": "our DFT code", "energy_above_hull_meV_per_atom": 116, "magnetic_order": "none"}, "notes_on_the_results": {"notes": ["Within 1.5 eV of the Fermi level the density of states, per eV and atom and averaged over about 0.1 eV, is highest (1.42) at −0.25 eV. It stays above half of that from −2.28 to +0.03 eV, which reaches beyond those 1.5 eV. Within 1.5 eV of the Fermi level it is lowest (0.35) at +1.20 eV."]}, "run_times": {"this_property": ["Our DFT code, r²SCAN single point with density of states (3 atoms, 12×12×12 k-mesh, 23×23×23 k-mesh for the density of states): 42 s on 4 vCPUs (Intel Xeon)."]}}